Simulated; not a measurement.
{"formula": "V5Zn2C3", "space_group": "R-3m", "property": "orbital make-up of the electronic states", "method": {"name": "r²SCAN, with Löwdin's projections of the states", "program": "our DFT code", "known_error": "In our tests on 61 crystals, our DFT code and VASP agreed within 0.05 eV on a centre and 1 point on a share nine times in ten, but another choice of orbitals often changes a share by 10 to 60% of itself, and typically moves a centre by 0.1 eV, or by 0.3 for an early metal's d and 0.7 for a metal's p."}, "notes": ["Our DFT code projects the states on free atoms' orbitals, made orthogonal by Löwdin's method, and our own script averages over energy, so counts and shares are approximate.", "A shell's centre is the mean energy of the middle 80% of its filled states, over all its element's atoms, and its marks are the means around their 10% and 90% points. Its count includes its share of the bonds, so a formally empty shell has one too.", "In our tests against measurement (in arXiv:1505.05245 and arXiv:2007.11150), r²SCAN put the d states of Zn and Cd 1.6 to 3.2 eV too high.", "Energies are from the Fermi level, and states are counted down to −17 eV. A shell may have gaps between its marks, so its centre is a mean and needn't be a level. Weight in a distant band can pull a mark far out, and the centre too.", "Densities of states are of both spins, and are converged to about 5%, except beside narrow peaks and in dips. Those at the Fermi level are averaged over about 0.1 eV, so beside a steep edge they take in its tail.", "The rest of the states lies in shells that aren't named, such as most elements' outer s, or in no orbital, as between the atoms. Most metals' empty p shells aren't projected on, so their neighbours' counts and shares take in part of that weight."], "structure": {"cell": {"a": 2.918, "c": 45.854}, "sites": [["V", "3a", 0, 0, 0], ["V", "6c", 0, 0, 0.1903], ["V", "6c", 0, 0, 0.2841], ["Zn", "6c", 0, 0, 0.0963], ["C", "3b", 0, 0, 0.5], ["C", "6c", 0, 0, 0.3605]], "relaxed_in": "r²SCAN", "starting_structure": "a calculated one, made by putting other elements into a structure from the Materials Project or the Crystallography Open Database and relaxing it with the learned potential PET-OMat"}, "values": {"filled_shells": {"V 3d": {"electrons_per_atom": 3.9, "centre_eV": -2.67, "lower_mark_eV": -6.9, "upper_mark_eV": -0.4}, "Zn 3d": {"electrons_per_atom": 9.9, "centre_eV": -6.89, "lower_mark_eV": -7.2, "upper_mark_eV": -6.5}, "C 2p": {"electrons_per_atom": 3.3, "centre_eV": -4.63, "lower_mark_eV": -6.3, "upper_mark_eV": -3.2}}, "states_at_the_fermi_level_per_eV_per_atom": 0.48, "mean_states_per_eV_per_atom_in_ranges_from_the_fermi_level": {"−1.5 to 0 eV": 0.63, "−0.3 to 0 eV": 0.53, "0 to 0.3 eV": 0.51, "0 to 1.5 eV": 0.74}, "shares_at_the_fermi_level_percent": {"V 3d": 89, "C 2p": 3, "Zn 3d": 1, "the rest": 8}, "states_at_the_fermi_level_per_eV_per_atom_of_its_element": {"V 3d": 0.86, "Zn 3d": 0.021, "C 2p": 0.044}}, "ground_state": {"method": "r²SCAN", "program": "our DFT code", "energy_above_hull_meV_per_atom": 16, "magnetic_order": "none"}, "notes_on_the_results": {"notes": ["Within 1.5 eV of the Fermi level the density of states, per eV and atom and averaged over about 0.1 eV, is highest (1.12) at +1.30 eV. Within 1.5 eV of the Fermi level it is lowest (0.45) at −0.85 eV."]}, "run_times": {"this_property": ["Our DFT code, r²SCAN single point with density of states (10 atoms, 14×14×14 k-mesh, 26×26×26 k-mesh for the density of states): 69 s on 16 vCPUs (AMD EPYC)."]}}